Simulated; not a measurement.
{"formula": "BaCuTeF", "space_group": "P4/nmm", "property": "the band gap in LAK, TASK, mTASK or HLE17, semilocal stand-ins for a hybrid", "method": {"name": "a meta-GGA made for gaps, starting from the crystal as relaxed in r²SCAN", "program": "VASP 6.6.1", "settings": {"functional": "LAK"}, "run_in": "LAK", "in_general": "Each meta-GGA is self-consistent on the ground state's structure and magnetic order, without spin–orbit coupling. Against measured gaps, our mean signed errors for s–p semiconductors and for insulators over 4.5 eV were: TASK +0.1 and −0.5 eV, mTASK +0.4 and +0.5, LAK −0.2 and −2.4, HLE17 −0.3 and −1.7, and r²SCAN −0.6 and −2.5. All were low for oxides with empty d shells, and TASK averaged −0.7 in oxides and fluorides. VASP gives the levels, and our own scripts find the band edges. Any check in GPAW calls Libxc through a wrapper of our own for LAK and HLE17, and makes some of its PAW files afresh."}, "structure": {"origin_choice": 2, "cell": {"a": 4.422, "c": 9.415}, "sites": [["Ba", "2c", 0.25, 0.25, 0.3433], ["Cu", "2a", 0.75, 0.25, 0], ["Te", "2c", 0.25, 0.25, 0.8401], ["F", "2b", 0.75, 0.25, 0.5]], "relaxed_in": "r²SCAN", "starting_structure": "a calculated one from the Materials Project"}, "values": {"band_gap_in_LAK_in_eV": 1.29, "excess_of_the_least_direct_gap_over_the_band_gap_in_LAK_in_eV": 0}, "notes_on_the_results": {"notes": ["Band gap in LAK, by VASP, on the structure that r²SCAN gave: 1.29 eV, direct, at Γ.", "Band gap in r²SCAN itself, by our DFT code in the ground state: 1.23 eV, direct, at Γ."]}, "run_times": {"this_calculation": ["VASP, LAK ground state and band-edge search (8 atoms, 75 k-points): 2.1 min on 16 vCPUs (Intel Xeon)."]}}